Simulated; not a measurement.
{"formula": "Ge4SeS3", "space_group": "P-1", "property": "electronic permittivity and Born charges", "method": {"name": "HSE06 perturbation theory, with the ions held, on the structure from r²SCAN+rVV10", "program": "dft", "known_error": "In our tests of HSE06 on 19 crystals without moments, the electronic permittivity was typically 2% from the measured one, and at worst 35% too low."}, "notes": ["Those differ slightly, which adds to the error of any difference between the runs, and can by itself fail a check.", "The structure's stability wasn't tested in HSE06.", "The remaining notes are on the crystal's structure and ground state.", "The gap in r²SCAN+rVV10 is typically 20 to 30% too narrow, by our tests."], "caution": "Some of these results are doubtful; see the notes after them.", "structure": {"cell": {"a": 5.772, "b": 5.772, "c": 11.264, "alpha": 101.97, "beta": 101.65, "gamma": 101.43}, "sites": [["Ge", "2i", 0.114, 0.2517, 0.117], ["Ge", "2i", 0.2436, 0.624, 0.6295], ["Ge", "2i", 0.2426, 0.8628, 0.3712], ["Ge", "2i", 0.3783, 0.2492, 0.8776], ["Se", "2i", 0.2989, 0.2984, 0.3498], ["S", "2i", 0.194, 0.2135, 0.6569], ["S", "2i", 0.2077, 0.6945, 0.1495], ["S", "2i", 0.2967, 0.8087, 0.8512]], "relaxed_in": "r²SCAN+rVV10", "starting_structure": "an ordered model of a disordered alloy, made by putting other elements into a structure from the Materials Project or the Crystallography Open Database and relaxing it with the learned potential PET-OMat"}, "values": {"electronic_permittivity": null, "refractive_index": null, "principal_refractive_indices": null, "birefringence": null, "reflectance_below_the_gap": null, "electronic_polarisability_Å3_per_formula_unit": null, "electronic_permittivity_tensor": null, "born_charges_e": null}, "ground_state": {"method": "r²SCAN+rVV10", "program": "dft", "energy_above_hull_meV_per_atom": 27, "magnetic_order": "none"}, "notes_on_the_results": {"notes": ["The numbers that follow are only as calculated, and are too unsure to count as results. The response to a field didn't converge with the k-points of our usual mesh, and a run on a finer one gave no result.", "Electronic permittivity ε∞, with the ions held: principal values of 9.85, 9.97 and 10.77, with a mean of 10.20. Well below the gap and above the vibrations, the mean gives a refractive index of 3.193, and the birefringence is 0.143. Light that passes straight through the layers has indices of 3.152 and 3.282, which differ by 0.129.", "Born charges in e, as means over directions, with their range over an element's sites: Ge +2.72 to +2.86, Se −2.76, S −2.83 to −2.70.", "Where the gap without exact exchange is narrow or closed, as it is here, HSE06's electronic permittivity can be far off."]}, "run_times": {"this_property": ["HSE06 single point (16 atoms, 24 k-points): 23 s on 16 vCPUs (AMD EPYC).", "HSE06 DFPT permittivity and Born charges with their ground state (16 atoms, 24 k-points): 17 min on 32 vCPUs (AMD EPYC).", "r²SCAN DFPT permittivity and Born charges with their ground state (16 atoms, 24 k-points): 1.9 min on 16 vCPUs (AMD EPYC).", "r²SCAN DFPT permittivity and Born charges with their ground state (16 atoms, 84 k-points, further k-points of its own for the field's response): 2.5 min on 16 vCPUs (AMD EPYC).", "HSE06 DFPT permittivity and Born charges with their ground state, unfinished (16 atoms, 108 k-points): 10 h on 32 vCPUs (AMD EPYC).", "Together these used 331 vCPU-hours."]}}